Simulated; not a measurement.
{"property": "capture of carriers at a defect's level", "host": "4H-SiC", "formula": "SiC", "space_group": "P6_3mc", "defect": "a vacancy of Si next to an interstitial H", "symbol": "v_Si–H_i", "level": "(-1/-2)", "lies_on": "the hexagonal site of Si", "series": ["Capture at the levels of v_Si–H_i in 4H-SiC", "Capture at the (-1/-2) level of v_Si in 4H-SiC, alone and with a neighbouring defect", "Capture at the (-1/-2) level of H_i in 4H-SiC, alone and with a neighbouring defect"], "method": "Every value is calculated by DFT, and not measured, in our plane-wave PAW DFT code. Each is under its method's name: the screened hybrid HSE06; DD-r²SCAN, which is r²SCAN with a share of 1/ε∞ = 0.151 of unscreened exact exchange; the middle-range hybrid HISS; or plain r²SCAN, whose gap is too narrow. The cell has 160 sites, on r²SCAN's lattice, with a shifted 2×2×2 k-mesh and smooth cutoffs centred on 480 eV (HSE06 and HISS) and 510 eV (DD-r²SCAN and r²SCAN). Each charge's start came from a search of many sites, shapes and spins in r²SCAN and HSE06, on an earlier build. HSE06 relaxed those starts. To find two states that a downhill path joins, one charge's structure is then given the other charge and relaxed. Each method relaxed both states at those spins, and followed each along the line through the minima, with closed shells kept unpolarised. Lower electronic states were searched for at both minima's structures, and not at the other points. The points take a looser SCF tolerance than the default, which moved a test's energy by under 0.2 meV. Where the carrier leaves its orbital on the defect, the difference of the two curves is extended as a straight line. Levels have Kumagai and Oba's correction (Phys. Rev. B 89, 195205), and count from that method's own band edges. The ions beyond the cell are added, as a second vibration that a point charge displaces, to the relaxation energies, Huang–Rhys factors, light, barriers and cross-sections. Cross-sections follow Alkauskas, Yan and Van de Walle (Phys. Rev. B 90, 075202), on each method's anharmonic curves. All take HSE06's electron–phonon coupling with the bands within 26 meV of the edge, uncorrected for the cell's charge, and a point charge's Sommerfeld factor at HSE06's harmonic mean mass. That analysis is by our own code. There is no spin–orbit coupling, dispersion term, vibrational entropy or narrowing of the gap by vibrations.", "lab_check": {"result": "This kind missed most of the marks that were set before it was compared with measurements. Only its levels passed. The figures are HSE06's, mostly for Si, Ge and GaN, and no gate oxide or silicon nitride was checked.", "levels": "Passed in HSE06 and DD-r²SCAN, and missed in the other two. 55 of 57 were found, and missed by 0.13 eV on average (10% of the gap), and by up to 0.67. DD-r²SCAN's missed by 0.13, HISS's by 0.18 and r²SCAN's by 0.28. Differences within a host missed by 0.14 eV, which is 90% of their mean size, though those over 0.2 eV had the right sign in 93% of pairs. The only three in oxides (Ga₂O₃ and ZnO) were all about 0.4 eV too shallow (34 to 71% of their depth). HSE06's gaps of GaN and AlN are 8% too narrow, and the other hybrids' 5 to 16% too wide. Oxides' gaps may be further off.", "relaxation_energies": "Missed. 20 were too large by 0.17 eV on average (53% of the measured mean), as an offset and not a factor, and the other hybrids' were larger still. In GaN about 0.07 eV of that comes from how the measured ones are defined. Changes within a host were good to 28%, and those over 0.1 eV had the right sign in 96% of pairs. Ten phonon energies were 37% too low, largely as they leave out the ions beyond the cell.", "light": "Missed. All 16 energies were too low, by 0.45 eV on average (17%; DD-r²SCAN's missed by 12% and HISS's by 11%) and by up to 1.3 in ZnO, though changes over 0.2 eV within a host all had the right sign. Ten widths in GaN were within 11% on average, but their order was unreliable.", "cross_sections": "Missed badly. 30 of 44 got a value. The 16 that release under three times their relaxation energy were off by a median factor of 10, and by up to 10⁵. The other 14 were off by a median factor of about 6,000, and by up to 10¹⁰ or more, nearly all too low, as were all 7 at attractive centres.", "barriers": "Missed. The cross-sections' own had a value for only 11, which missed by 0.02 eV on average, or as much as their size. Of the 16 classical barriers on the curves, 8 were under 0.1 eV, and the rest were 0.12 to 2.3 eV. So a high barrier or a small cross-section here doesn't show that the real capture is slow."}, "known_error": "A random sample, of 69 levels of 25 defects, was repeated in HSE06 in a cell about twice as large, at one k-point. In gaps over 2 eV the levels moved by 0.3% of the gap on average, the relaxation energies by 1.5% of their mean and the barriers by 5% of theirs. In narrower gaps those were 1.3%, 7% and 27%, the last mostly in a few cases. Cross-sections typically moved under twofold, but at worst by over 10⁵ (in Ge). By the later, fuller set of those repeats, about one in nine distances between the minima, and one in seven Huang–Rhys factors, moved by 10% or more. Searching 26 crossings in all coordinates changed their barriers by about 20% of their mean, and lowered 5 by over 0.1 eV. In a small cell, VASP's HSE06 repeated 172 sums of the two relaxation energies to 0.3% of their mean in the wider gaps, and to 0.5% in the narrower. In one more it ended in another electronic state, and was 55% higher. A barrier that rests on an extended curve is rough. Searching 61 defects again, with three times the random moves, found a lower state at 7 of their 183 stable charges (4%).", "definitions": "Q is the mass-weighted distance along the straight line from the higher charge's minimum (x = 0) to the lower's (x = 1). A charge's relaxation energy is its energy at the other's structure above its own minimum. Its phonon energy is from the cell's curvature along Q about that minimum, and its Huang–Rhys factor counts the phonons in its relaxation. A barrier on the curves is the least classical energy at which the two states meet, with the carrier at its band's edge. Tunnelling or a crossing off the line can make a real activation energy far lower, and a repulsive centre's field adds to it. Marcus's is (released − λ)²/4λ, for the mean relaxation energy λ, where the two are within twofold. A capture is inverted if it releases more than the final charge's relaxation energy. Light's energies are vertical ones, between the level and that band's edge. They're given where they lie in the gap and both charges keep the carrier on the defect, and don't show that it glows. A width is at half height, for a Gaussian. It takes one vibration along the line for all those in the cell, and so is narrower than they would give wherever soft and stiff ones both take part. A cross-section is for direct capture by many phonons alone, into one final structure, and is the coefficient over √(3kT/m), with the density-of-states mass. It leaves out capture through excited or hydrogen-like states, other vibrations, Auger capture and light, so a real one can be far larger. The carrier is taken to be in its band, though many oxides trap holes by themselves. A host's atom between the sites, with an empty site beside it, has sometimes just swung aside by about 1 Å, with its bonds whole. A small v is a vacancy.", "notes_with_values_in_HSE06_unless_they_name_another_method": ["Some of these results are doubtful; see the notes after them."], "band_gap_eV": {"HSE06": 3.14, "DD-r²SCAN": 3.5, "HISS": 3.68, "r²SCAN": 2.61}, "level_above_valence_band_eV": {"HSE06": 2.29, "DD-r²SCAN": 2.45, "HISS": 2.61, "r²SCAN": 1.95}, "distance_between_the_minima_u½Å": {"HSE06": 0.84, "DD-r²SCAN": 0.86, "HISS": 1.37, "r²SCAN": 0.76}, "longest_move_of_an_atom_Å": {"HSE06": 0.06, "DD-r²SCAN": 0.06, "HISS": 0.13, "r²SCAN": 0.06}, "part_of_each_relaxation_energy_from_ions_beyond_the_cell_eV": 0.09, "states": [{"charge": -1, "net_spin_μB": 2, "structure_in_HSE06": "One H lies between the sites, with 1 C at 1.10 Å. A 4-fold site of Si is empty, 0.91 Å from the H.", "relaxation_energy_eV": {"HSE06": 0.34, "DD-r²SCAN": 0.35, "HISS": 0.4, "r²SCAN": 0.31}, "phonon_energy_meV": {"HSE06": 52, "DD-r²SCAN": 49, "HISS": 50, "r²SCAN": 54}, "Huang_Rhys_factor": {"HSE06": 5.7, "DD-r²SCAN": 6.1, "HISS": 7.1, "r²SCAN": 4.8}}, {"charge": -2, "net_spin_μB": 1, "structure_in_HSE06": "One H lies between the sites, with 1 C at 1.10 Å. A 4-fold site of Si is empty, 0.90 Å from the H.", "relaxation_energy_eV": {"HSE06": 0.38, "DD-r²SCAN": 0.41, "HISS": 0.45, "r²SCAN": 0.29}, "phonon_energy_meV": {"HSE06": 61, "DD-r²SCAN": 62, "HISS": 62, "r²SCAN": 59}, "Huang_Rhys_factor": {"HSE06": 5.6, "DD-r²SCAN": 5.9, "HISS": 6.6, "r²SCAN": 4.2}}], "electron_capture": {"reaction": "v_Si–H_i(-1) + e⁻ → v_Si–H_i(-2)", "centre": "repulsive", "energy_released_eV": {"HSE06": 0.85, "DD-r²SCAN": 1.05, "HISS": 1.07, "r²SCAN": 0.66}, "barrier_rests_on_an_extended_curve_in": "HSE06, DD-r²SCAN, HISS and r²SCAN", "barrier_on_the_curves_eV": {"HISS": 0.06}, "Marcus's_barrier_eV": {"HSE06": 0.16, "DD-r²SCAN": 0.29, "HISS": 0.24, "r²SCAN": 0.11}, "emitted_light_eV": {"HSE06": 0.46, "DD-r²SCAN": 0.64, "HISS": 0.61, "r²SCAN": 0.37}, "its_width_at_0_K_eV": {"DD-r²SCAN": 0.43}, "absorbed_light_that_frees_the_carrier_eV": {"HSE06": 1.19, "DD-r²SCAN": 1.41, "HISS": 1.47, "r²SCAN": 0.97}, "direct_multiphonon_cross_section_at_300_K_cm²": {"HSE06": 1.9e-19, "DD-r²SCAN": 5.8e-20, "HISS": 8.6e-19, "r²SCAN": 1.8e-19}, "its_range_among_the_hybrids_in_decades": 1.2, "in_HSE06": {"coupling_eV_per_u½Å": 0.0089, "coupling_taken_at": "v_Si–H_i(-2)", "Sommerfeld_factor_at_300_K": 0.014, "coefficient_at_300_K_cm³_per_s": 3.7e-12, "cross_section_cm²": {"150 K": 4e-20, "450 K": 4.7e-19}, "its_activation_energy_near_300_K_eV": 0.06}}, "hole_capture": {"reaction": "v_Si–H_i(-2) + h⁺ → v_Si–H_i(-1)", "centre": "attractive", "energy_released_eV": {"HSE06": 2.29, "DD-r²SCAN": 2.45, "HISS": 2.61, "r²SCAN": 1.95}, "barrier_rests_on_an_extended_curve_in": "HSE06, DD-r²SCAN and r²SCAN", "barrier_on_the_curves_eV": {"HSE06": "over 2.5", "DD-r²SCAN": "over 2.5", "HISS": "over 2.5", "r²SCAN": "over 2.5"}, "Marcus's_barrier_eV": {"HSE06": "over 2.5", "DD-r²SCAN": "over 2.5", "HISS": "over 2.5", "r²SCAN": 2.24}, "emitted_light_eV": {"HSE06": 1.95, "DD-r²SCAN": 2.1, "HISS": 2.21, "r²SCAN": 1.64}, "its_width_at_0_K_eV": {"HSE06": 0.37, "DD-r²SCAN": 0.38, "HISS": 0.36, "r²SCAN": 0.36}, "absorbed_light_that_frees_the_carrier_eV": {"HSE06": 2.68, "DD-r²SCAN": 2.86, "HISS": 3.07, "r²SCAN": 2.24}, "doubts_on_the_cross_section": "In HSE06 the capture releases over three times its relaxation energy, where one vibration gives far too little, and other routes usually take over. An attractive centre often captures much faster through its hydrogen-like states.", "direct_multiphonon_cross_section_at_300_K_cm²": {"HSE06": "under 1e-24", "DD-r²SCAN": "under 1e-24", "HISS": "under 1e-24", "r²SCAN": 2.8e-23}, "in_HSE06": {"coupling_eV_per_u½Å": 0.038, "coupling_taken_at": "v_Si–H_i(-1)", "Sommerfeld_factor_at_300_K": 27.0}}, "agreement_between_methods": {"the_level_lies": {"in the gap's upper half": "HSE06, DD-r²SCAN, HISS and r²SCAN"}, "the_lower_barrier_on_the_curves_is": {"the electron's": "HSE06, DD-r²SCAN, HISS and r²SCAN"}, "the_electron's_capture_is": {"inverted": "HSE06, DD-r²SCAN, HISS and r²SCAN"}, "the_hole's_capture_is": {"inverted": "HSE06, DD-r²SCAN, HISS and r²SCAN"}, "range_of_λ_among_the_hybrids_as_percent_of_its_mean": 17}, "atoms_in_HSE06": {"orbital_that_takes_the_carrier": "By Löwdin's projections at x = 0.5 and one k-point, which can make like atoms differ, it has 35% on C4 (mostly p) and 34% on C3 (mostly p), and 6% on the half of the atoms that is furthest from the defect.", "bonds_and_near_distances_that_change_most_Å_from_-1_to_-2": ["Si7–C4 1.833 → 1.784", "C3–Si5 1.832 → 1.784", "C1–C4 3.312 → 3.265", "C1–C3 3.308 → 3.264", "Si6–C4 1.833 → 1.797", "Si4–C3 1.833 → 1.797", "C2–C1 3.307 → 3.340", "C4–Si9 1.829 → 1.796", "C3–Si8 1.828 → 1.796"], "shortest_distances_between_a_vacancy's_neighbours_Å": ["C–C 3.31 → 3.26 (3.09 in the perfect crystal)", "C–C 3.31 → 3.26 (3.09 in the perfect crystal)", "C–C 3.32 → 3.30 (3.08 in the perfect crystal)", "C–C 3.31 → 3.33 (3.08 in the perfect crystal)", "C–C 3.31 → 3.34 (3.09 in the perfect crystal)", "C–C 3.32 → 3.33 (3.08 in the perfect crystal)"], "columns": "atom | place at x = 0, in Å from the defect's middle | move to x = 1, in Å | moments at x = 0 and 1, in μB | Bader charges likewise", "nearest_atoms": ["H1 | 0.00 0.00 0.46 | 0.00 0.03 -0.01 | 0.02 0.01 | 0.10 0.14", "C1 | 0.00 0.00 1.55 | 0.00 -0.01 -0.01 | 0.01 0.01 | -2.27 -2.30", "C2 | 0.00 -1.91 -1.15 | 0.00 -0.06 -0.01 | 0.42 0.54 | -2.42 -2.30", "C3 | -1.66 0.96 -1.15 | 0.01 -0.03 0.03 | 0.42 0.05 | -2.42 -2.75", "C4 | 1.66 0.96 -1.15 | -0.01 -0.03 0.03 | 0.43 0.04 | -2.41 -2.75", "Si1 | 0.00 -1.78 2.08 | 0.00 0.01 -0.01 | 0.01 0.01 | 2.87 2.87", "Si2 | -1.54 0.89 2.08 | 0.00 0.00 -0.02 | 0.01 0.00 | 2.87 2.87", "Si3 | 1.54 0.89 2.08 | 0.00 0.00 -0.02 | 0.01 0.00 | 2.87 2.87", "Si4 | -1.53 2.65 -0.46 | -0.01 -0.05 -0.02 | 0.04 0.01 | 2.86 2.86", "Si5 | -3.06 0.00 -0.46 | 0.01 0.03 -0.02 | 0.04 0.00 | 2.86 2.86", "Si6 | 1.53 2.65 -0.46 | 0.01 -0.05 -0.02 | 0.04 0.01 | 2.86 2.86", "Si7 | 3.06 0.00 -0.46 | -0.01 0.03 -0.02 | 0.04 0.00 | 2.86 2.86", "Si8 | -1.53 0.88 -2.97 | -0.01 0.00 0.06 | 0.03 0.00 | 2.88 2.87", "Si9 | 1.53 0.88 -2.97 | 0.01 0.00 0.06 | 0.03 0.00 | 2.88 2.87"]}, "curves_in_HSE06": {"columns": "x | Q in u½Å | the cell's energy in eV above its own minimum, of v_Si–H_i(-1) | of v_Si–H_i(-2). Brackets mark a point that the curve leaves out, as one charge's electrons are changing their state there or before it, and a dash one that wasn't obtained.", "points": ["-3.31 | -2.79 | 2.599 | –", "-2.48 | -2.09 | 1.416 | –", "-1.67 | -1.41 | 0.617 | –", "-0.76 | -0.64 | 0.126 | (0.570)", "0.00 | 0.00 | 0.000 | 0.293", "0.25 | 0.21 | 0.014 | 0.169", "0.50 | 0.42 | 0.060 | 0.076", "0.75 | 0.63 | 0.140 | 0.019", "1.00 | 0.84 | 0.256 | 0.000", "1.67 | 1.41 | 0.762 | 0.148", "2.35 | 1.98 | 1.568 | 0.609", "3.02 | 2.55 | 2.686 | 1.407", "3.73 | 3.15 | (4.165) | 2.605"]}, "host_crystal": {"primitive_cell_Å": ["3.0779 0.0000 0.0000", "-1.5390 2.6655 0.0000", "0.0000 0.0000 10.0772"], "supercell_matrix": [[0, 4, 0], [2, -1, -1], [-5, -2, 0]], "nearest_image_Å": 12.3, "means_over_directions_in_r²SCAN": {"optical_permittivity": 6.64, "static_permittivity": 10.0, "mean_longitudinal_optical_phonon_meV": 121}, "masses_of_one_band_and_valley_in_HSE06": {"electron": {"density_of_states": 0.35, "harmonic_mean": 0.34}, "hole": {"density_of_states": 1.6, "harmonic_mean": 0.68}}}, "notes_on_the_results": {"notes_with_values_in_HSE06_unless_they_name_another_method": ["In the search for starts v_Si–H_i(-1) had another spin within 0.1 eV, so its spin is undecided.", "This v_Si–H_i(-2) lies 0.06 eV above the lowest that was found at that charge, which lies on the quasi-cubic site of Si. The level between the two charges' lowest states, which needs a change of site, is at 2.24 eV from the valence band's edge.", "In HISS the carrier changes its orbital on the defect between the minima. The curves keep to one orbital, so barriers beyond that change are less sure."]}, "run_times": ["HSE06 relaxation and search for lower electronic states in our DFT code, 3 runs (160 atoms): 27 to 37 s each on one H100.", "HSE06 in our DFT code: both charges' relaxations, the points of both curves, and the searches for lower electronic states (160 atoms): 318 s on one H100.", "HSE06 relaxation of the perfect supercell, and band edges in the primitive cell, in our DFT code (160 atoms): 14 s on one H200.", "HSE06 electron–phonon couplings with the band edges in our DFT code (160 atoms): 197 s on one H100.", "DD-r²SCAN in our DFT code: both charges' relaxations, the points of both curves, and the searches for lower electronic states (160 atoms): 340 s on one H100.", "DD-r²SCAN relaxation of the perfect supercell, and band edges in the primitive cell, in our DFT code (160 atoms): 15 s on one H200.", "HISS in our DFT code: both charges' relaxations, the points of both curves, and the searches for lower electronic states (160 atoms): 361 s on one H100.", "HISS relaxation of the perfect supercell, and band edges in the primitive cell, in our DFT code (160 atoms): 38 s on one H200.", "r²SCAN in our DFT code: both charges' relaxations, the points of both curves, and the searches for lower electronic states (160 atoms): 1,423 s on 32 vCPUs (Intel Xeon 6975P-C).", "r²SCAN relaxation of the perfect supercell, and band edges in the primitive cell, in our DFT code (160 atoms): 17 s on 32 vCPUs (AMD EPYC)."]}